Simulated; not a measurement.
{"formula": "Ca2ZnHfS5", "space_group": "Cmc2_1", "property": "refractive index and optical absorption", "method": {"name": "r²SCAN by independent particles, moved to HSE06's gap, without excitons, local fields, phonons or spin–orbit coupling", "program": "dft", "known_error": "In our tests on 54 crystals with direct gaps over 1.2 eV, it missed the refractive index measured below the gap by 3% on average, while Abbe numbers were about a quarter too high, and absorption near the edge was often only half the measured."}, "notes": ["The onsets share the error of HSE06's gap. In our tests on 150 semiconductors to which it gave 1 to 4 eV, HSE06 missed the measured gap by 0.3 eV on average, and was up to about 1 eV too narrow in ionic ones.", "The remaining notes are on the crystal's structure and ground state.", "The gap in r²SCAN is typically 20 to 30% too narrow, by our tests."], "caution": "Some of these results are doubtful; see the notes after them.", "structure": {"cell": {"a": 3.786, "b": 16.506, "c": 12.327}, "sites": [["Ca", "4a", 0, 0.0935, 0], ["Ca", "4a", 0, 0.1255, 0.3484], ["Zn", "4a", 0, 0.4407, 0.222], ["Hf", "4a", 0, 0.2172, 0.6355], ["S", "4a", 0, 0.0617, 0.6134], ["S", "4a", 0, 0.2751, 0.9922], ["S", "4a", 0, 0.2958, 0.274], ["S", "4a", 0, 0.3663, 0.6622], ["S", "4a", 0, 0.4998, 0.3865]], "relaxed_in": "r²SCAN", "starting_structure": "a calculated one from the Alexandria database"}, "values": {"refractive_index_at_long_wavelengths": 2.46, "electronic_permittivity": 6.03, "refractive_index_at_589_nm": 2.63, "refractive_index_at_589_nm_by_polarisation": {"along a": 2.71, "along b": 2.62, "along c": 2.57}, "birefringence_at_long_wavelengths": 0.09, "birefringence_at_589_nm": 0.141, "abbe_number": null, "onset_of_direct_absorption_at_1_per_μm_eV": 2.47, "onset_above_band_gap_eV": 0.5, "onset_of_direct_absorption_at_10_per_μm_eV": 3.8, "direct_absorption_at_589_nm_per_μm": 0.0099, "efficiency_of_an_ideal_solar_cell_0.5_μm_thick_by_direct_absorption_percent": 11.1}, "ground_state": {"method": "r²SCAN", "program": "dft", "energy_above_hull_meV_per_atom": 62, "magnetic_order": "none"}, "notes_on_the_results": {"notes": ["Every transition is moved up by 0.54 eV, which makes the least direct gap 2.05 eV, as in HSE06. The band gap in HSE06 is 1.96 eV, and without phonons nothing is absorbed between the two.", "The transition across r²SCAN's least direct gap, at Γ, is forbidden or nearly so: its Kane energy 2|p|²/m is under 0.01 eV. The first transition at that point whose mean Kane energy is 1 eV or more lies 1.11 eV higher.", "Direct absorption that is under 1 per μm, but can still matter in a thick piece, begins at the least direct gap of 2.05 eV.", "Some polarisation reaches 1 per μm at 2.35 eV, and at 3.55 eV all of them do, a spread of 1.20 eV. By axis, it is first reached at 2.35 eV along a, 3.55 eV along b and 2.41 eV along c.", "Up to 9 eV, the mean ε₂, smoothed by 0.1 eV, has peaks of 1.0 at 3.1 eV, 8.4 at 4.1 eV and 8.9 at 6.9 eV.", "Light of 589 nm lies above the direct gap, so the index there is the real part of a complex one, which we haven't tested and which can change fast with the wavelength. The mean index rises by 0.2254 from 656 to 486 nm, for an Abbe number of 7.3, which doesn't count, since the crystal absorbs at or near those wavelengths.", "Sunlight (AM1.5G) offers 15.5 mA/cm² above the band gap of 1.96 eV, of which a film 500 nm thick on a mirror, with no reflection at its front, absorbs 7.3 by direct transitions. With only the radiative loss of a perfect absorber with that gap, a film's efficiency would be 11.1%."]}, "run_times": {"this_property": ["HSE06 single point with band energies (18 atoms, 81 k-points, bands at 3 k-points): 41 s on 32 vCPUs (AMD EPYC).", "r²SCAN single point with independent-particle optics (18 atoms, 81 k-points, 191 bands, k·p interpolation between the k-points): 2.6 min on 4 vCPUs (AMD EPYC).", "r²SCAN single point with independent-particle optics (18 atoms, 81 k-points, 1 k-point for the optics, 60 empty bands): 66 s on 4 vCPUs (AMD EPYC).", "Together these used 37 vCPU-minutes."]}}